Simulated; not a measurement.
{"formula": "CaPd6Ge4", "space_group": "P-6m2", "property": "orbital make-up of the electronic states", "method": {"name": "r²SCAN, with Löwdin's projections of the states", "program": "our DFT code", "known_error": "In our tests on 61 crystals, our DFT code and VASP agreed within 0.05 eV on a centre and 1 point on a share nine times in ten, but another choice of orbitals often changes a share by 10 to 60% of itself, and typically moves a centre by 0.1 eV, or by 0.3 for an early metal's d and 0.7 for a metal's p."}, "notes": ["Our DFT code projects the states on free atoms' orbitals, made orthogonal by Löwdin's method, and our own script averages over energy, so counts and shares are approximate.", "A shell's centre is the mean energy of the middle 80% of its filled states, over all its element's atoms, and its marks are the means around their 10% and 90% points. Its count includes its share of the bonds, so a formally empty shell has one too.", "Energies are from the Fermi level, and states are counted down to −12 eV, or −17 for Ge 4s and Ge 4p. A shell may have gaps between its marks, so its centre is a mean and needn't be a level. Weight in a distant band can pull a mark far out, and the centre too.", "Densities of states are of both spins, and are converged to about 5%, except beside narrow peaks and in dips. Those at the Fermi level are averaged over about 0.1 eV, so beside a steep edge they take in its tail.", "The rest of the states lies in shells that aren't named, such as most elements' outer s, or in no orbital, as between the atoms. Most metals' empty p shells aren't projected on, so their neighbours' counts and shares take in part of that weight.", "The empty d shell of Ca is projected on for the shares, and not for the counts.", "The d shell of Ca is wide enough to take in part of the neighbours' states, so its weight at the Fermi level can be too high."], "values": {"filled_shells": {"Pd 4d": {"electrons_per_atom": 9.3, "centre_eV": -3.75, "lower_mark_eV": -5.6, "upper_mark_eV": -2.2}, "Ge 4s": {"electrons_per_atom": 1.5, "centre_eV": -9.26, "lower_mark_eV": -11.0, "upper_mark_eV": -2.6}, "Ge 4p": {"electrons_per_atom": 2.9, "centre_eV": -3.96, "lower_mark_eV": -6.4, "upper_mark_eV": -0.7}}, "states_at_the_fermi_level_per_eV_per_atom": 0.29, "mean_states_per_eV_per_atom_in_ranges_from_the_fermi_level": {"−1.5 to 0 eV": 0.33, "−0.3 to 0 eV": 0.24, "0 to 0.3 eV": 0.38, "0 to 1.5 eV": 0.37}, "shares_at_the_fermi_level_percent": {"Ge 4p": 44, "Pd 4d": 33, "Ca 3d": 10, "Ge 4s": 4, "the rest": 9}, "states_at_the_fermi_level_per_eV_per_atom_of_its_element": {"Ca 3d": 0.32, "Pd 4d": 0.18, "Ge 4s": 0.033, "Ge 4p": 0.35}}, "structure": {"cell": {"a": 7.324, "c": 3.884}, "sites": [["Ca", "1a", 0, 0, 0], ["Pd", "3j", 0.5356, 0.4644, 0], ["Pd", "3k", 0.2002, 0.7998, 0.5], ["Ge", "1c", "1/3", "2/3", 0], ["Ge", "3k", 0.8102, 0.1898, 0.5]], "relaxed_in": "r²SCAN", "starting_structure": "a calculated one from the Alexandria database"}, "ground_state": {"method": "r²SCAN", "program": "our DFT code", "energy_above_hull_meV_per_atom": 0, "magnetic_order": "none"}, "notes_on_the_results": {"notes": ["Within 1.5 eV of the Fermi level the density of states, per eV and atom and averaged over about 0.1 eV, is highest (0.53) at +0.40 eV. It stays above half of that from −0.03 to +0.97 eV. Within 1.5 eV of the Fermi level it is lowest (0.24) at −0.15 eV."]}, "run_times": {"this_property": ["Our DFT code, r²SCAN single point with density of states, 2 runs (11 atoms, 324 k-points, 2,057-point k-mesh for the density of states): 30 to 32 s each on 16 vCPUs (AMD EPYC).", "Of these, the runs added for the analysis of the shells (methods run: r²SCAN) used 8.5 vCPU-minutes.", "Of these, the runs added for the analysis of the Fermi level (methods run: r²SCAN) used 8.0 vCPU-minutes.", "A calculation may also rest on runs that weren't added for it."]}}